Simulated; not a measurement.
{"formula": "BaLa4S5", "space_group": "C2/m", "property": "band gap", "method": {"name": "HSE06, without phonons or spin–orbit coupling", "program": "dft", "known_error": "In our tests HSE06 closed several narrow gaps, of up to 0.3 eV, and an optical one of 0.75 eV. A zero can also be false where the real crystal has a lower symmetry."}, "notes": ["The calculation keeps the crystal's symmetry, so it could miss a gap that needs orbitals or charges to order, or atoms to pair."], "values": {"band_gap_eV": 0.0}, "structure": {"cell": {"a": 13.989, "b": 4.2, "c": 10.322, "beta": 119.55}, "sites": [["Ba", "2a", 0, 0, 0], ["La", "4i", 0.1999, 0, 0.7911], ["La", "4i", 0.4033, 0, 0.5993], ["S", "2c", 0, 0, 0.5], ["S", "4i", 0.2027, 0, 0.3107], ["S", "4i", 0.39, 0, 0.1041]], "relaxed_in": "r²SCAN+rVV10", "starting_structure": "a calculated one from the Alexandria database"}, "ground_state": {"method": "r²SCAN+rVV10", "program": "dft", "energy_above_hull_meV_per_atom": 27, "band_gap_eV": 0.0, "magnetic_order": "none"}, "run_times": {"this_property": ["HSE06 single point with band energies (10 atoms, 81 k-points, bands at 13 k-points): 33 s on 16 vCPUs (AMD EPYC)."]}}